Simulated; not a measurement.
{"property": "capture of carriers at a defect's level", "host": "α-quartz SiO₂", "formula": "SiO2", "space_group": "P3_221", "defect": "C on a site of Si next to C on a site of Si", "symbol": "C_Si–C_Si", "level": "(+1/0)", "method": "Every value is calculated by DFT, and not measured, in our plane-wave PAW DFT code. Each is under its method's name: the screened hybrid HSE06; DD-r²SCAN, which is r²SCAN with a share of 1/ε∞ = 0.417 of unscreened exact exchange; the middle-range hybrid HISS; or plain r²SCAN, whose gap is too narrow. The cell has 144 sites, on r²SCAN's lattice, with one mean-value k-point and smooth cutoffs centred on 510 eV (HSE06 and HISS) and 540 eV (DD-r²SCAN and r²SCAN). Each charge's start came from a search of many sites, shapes and spins in r²SCAN and HSE06, on an earlier build. HSE06 relaxed those starts. To find two states that a downhill path joins, one charge's structure is then given the other charge and relaxed. Each method relaxed both states at those spins, and followed each along the line through the minima, with closed shells kept unpolarised. Lower electronic states were searched for at both minima's structures, and not at the other points. The points take a looser SCF tolerance than the default, which moved a test's energy by under 0.2 meV. Where the carrier leaves its orbital on the defect, the difference of the two curves is extended as a straight line. Levels have Kumagai and Oba's correction (Phys. Rev. B 89, 195205), and count from that method's own band edges. The ions beyond the cell are added, as a second vibration that a point charge displaces, to the relaxation energies, Huang–Rhys factors, light, barriers and cross-sections. Cross-sections follow Alkauskas, Yan and Van de Walle (Phys. Rev. B 90, 075202), on each method's anharmonic curves. All take HSE06's electron–phonon coupling with the bands within 26 meV of the edge, uncorrected for the cell's charge, and a point charge's Sommerfeld factor at HSE06's harmonic mean mass. That analysis is by our own code. There is no spin–orbit coupling, dispersion term, vibrational entropy or narrowing of the gap by vibrations.", "lab_check": {"result": "This kind missed most of the marks that were set before it was compared with measurements. Only its levels passed. The figures are HSE06's, mostly for Si, Ge and GaN, and no gate oxide or silicon nitride was checked.", "levels": "Passed in HSE06 and DD-r²SCAN, and missed in the other two. 55 of 57 were found, and missed by 0.13 eV on average (10% of the gap), and by up to 0.67. DD-r²SCAN's missed by 0.13, HISS's by 0.18 and r²SCAN's by 0.28. Differences within a host missed by 0.14 eV, which is 90% of their mean size, though those over 0.2 eV had the right sign in 93% of pairs. The only three in oxides (Ga₂O₃ and ZnO) were all about 0.4 eV too shallow (34 to 71% of their depth). HSE06's gaps of GaN and AlN are 8% too narrow, and the other hybrids' 5 to 16% too wide. Oxides' gaps may be further off.", "relaxation_energies": "Missed. 20 were too large by 0.17 eV on average (53% of the measured mean), as an offset and not a factor, and the other hybrids' were larger still. In GaN about 0.07 eV of that comes from how the measured ones are defined. Changes within a host were good to 28%, and those over 0.1 eV had the right sign in 96% of pairs. Ten phonon energies were 37% too low, largely as they leave out the ions beyond the cell.", "light": "Missed. All 16 energies were too low, by 0.45 eV on average (17%; DD-r²SCAN's missed by 12% and HISS's by 11%) and by up to 1.3 in ZnO, though changes over 0.2 eV within a host all had the right sign. Ten widths in GaN were within 11% on average, but their order was unreliable.", "cross_sections": "Missed badly. 30 of 44 got a value. The 16 that release under three times their relaxation energy were off by a median factor of 10, and by up to 10⁵. The other 14 were off by a median factor of about 6,000, and by up to 10¹⁰ or more, nearly all too low, as were all 7 at attractive centres.", "barriers": "Missed. The cross-sections' own had a value for only 11, which missed by 0.02 eV on average, or as much as their size. Of the 16 classical barriers on the curves, 8 were under 0.1 eV, and the rest were 0.12 to 2.3 eV. So a high barrier or a small cross-section here doesn't show that the real capture is slow."}, "known_error": "A random sample, of 69 levels of 25 defects, was repeated in HSE06 in a cell about twice as large, at one k-point. In gaps over 2 eV the levels moved by 0.3% of the gap on average, the relaxation energies by 1.5% of their mean and the barriers by 5% of theirs. In narrower gaps those were 1.3%, 7% and 27%, the last mostly in a few cases. Cross-sections typically moved under twofold, but at worst by over 10⁵ (in Ge). By the later, fuller set of those repeats, about one in nine distances between the minima, and one in seven Huang–Rhys factors, moved by 10% or more. Searching 26 crossings in all coordinates changed their barriers by about 20% of their mean, and lowered 5 by over 0.1 eV. In a small cell, VASP's HSE06 repeated 172 sums of the two relaxation energies to 0.3% of their mean in the wider gaps, and to 0.5% in the narrower. In one more it ended in another electronic state, and was 55% higher. A barrier that rests on an extended curve is rough. Searching 61 defects again, with three times the random moves, found a lower state at 7 of their 183 stable charges (4%).", "definitions": "Q is the mass-weighted distance along the straight line from the higher charge's minimum (x = 0) to the lower's (x = 1). A charge's relaxation energy is its energy at the other's structure above its own minimum. Its phonon energy is from the cell's curvature along Q about that minimum, and its Huang–Rhys factor counts the phonons in its relaxation. A barrier on the curves is the least classical energy at which the two states meet, with the carrier at its band's edge. Tunnelling or a crossing off the line can make a real activation energy far lower, and a repulsive centre's field adds to it. Marcus's is (released − λ)²/4λ, for the mean relaxation energy λ, where the two are within twofold. A capture is inverted if it releases more than the final charge's relaxation energy. Light's energies are vertical ones, between the level and that band's edge. They're given where they lie in the gap and both charges keep the carrier on the defect, and don't show that it glows. A width is at half height, for a Gaussian. It takes one vibration along the line for all those in the cell, and so is narrower than they would give wherever soft and stiff ones both take part. A cross-section is for direct capture by many phonons alone, into one final structure, and is the coefficient over √(3kT/m), with the density-of-states mass. It leaves out capture through excited or hydrogen-like states, other vibrations, Auger capture and light, so a real one can be far larger. The carrier is taken to be in its band, though many oxides trap holes by themselves. A host's atom between the sites, with an empty site beside it, has sometimes just swung aside by about 1 Å, with its bonds whole. A small v is a vacancy.", "notes_with_values_in_HSE06_unless_they_name_another_method": ["Some of these results are doubtful; see the notes after them."], "band_gap_eV": {"HSE06": 7.82, "DD-r²SCAN": 10.58, "HISS": 8.97, "r²SCAN": 6.61}, "level_above_valence_band_eV": {"HSE06": 2.41, "DD-r²SCAN": 4.34, "HISS": 3.06, "r²SCAN": 1.64}, "distance_between_the_minima_u½Å": {"HSE06": 8.36, "DD-r²SCAN": 8.94, "HISS": 8.6, "r²SCAN": 8.08}, "longest_move_of_an_atom_Å": {"HSE06": 0.94, "DD-r²SCAN": 0.96, "HISS": 0.94, "r²SCAN": 0.93}, "part_of_each_relaxation_energy_from_ions_beyond_the_cell_eV": 0.33, "states": [{"charge": 1, "net_spin_μB": 1, "structure_in_HSE06": "One C lies 0.67 Å from a 4-fold site of Si, with 3 O at 1.27 to 1.28 Å. One C lies on a 4-fold site of Si, with 4 O at 1.36 to 1.39 Å. Those two atoms are 3.96 Å apart.", "relaxation_is_a_rough_one_from_an_extended_curve_in": "HSE06 and r²SCAN", "relaxation_energy_eV": {"HSE06": 3.33, "DD-r²SCAN": 3.77, "HISS": 3.44, "r²SCAN": 2.9}, "phonon_energy_meV": {"HSE06": 24, "DD-r²SCAN": 23, "HISS": 24, "r²SCAN": 24}, "Huang_Rhys_factor": {"HSE06": 130.0, "DD-r²SCAN": 150.0, "HISS": 130.0, "r²SCAN": 110.0}}, {"charge": 0, "net_spin_μB": 0, "structure_in_HSE06": "One C lies on a 4-fold site of Si, with 4 O at 1.36 to 1.44 Å. One C lies on a 4-fold site of Si, with 4 O at 1.38 to 1.44 Å. Those two atoms are 2.66 Å apart.", "relaxation_energy_eV": {"HSE06": 1.77, "DD-r²SCAN": 1.86, "HISS": 1.95, "r²SCAN": 1.59}, "phonon_energy_meV": {"HSE06": 52, "DD-r²SCAN": 51, "HISS": 53, "r²SCAN": 50}, "Huang_Rhys_factor": {"HSE06": 30.0, "DD-r²SCAN": 33.0, "HISS": 33.0, "r²SCAN": 28.0}}], "electron_capture": {"reaction": "C_Si–C_Si(+1) + e⁻ → C_Si–C_Si(0)", "centre": "attractive", "energy_released_eV": {"HSE06": 5.41, "DD-r²SCAN": 6.24, "HISS": 5.92, "r²SCAN": 4.97}, "barrier_on_the_curves_eV": {"HSE06": "not found, as the level stops moving", "DD-r²SCAN": "not found, as the level stops moving", "HISS": "not found, as the level stops moving", "r²SCAN": "not found, as the level stops moving"}, "Marcus's_barrier_eV": {"HSE06": 0.8, "HISS": 0.96, "r²SCAN": 0.83}, "emitted_light_eV": {"HSE06": 3.64, "DD-r²SCAN": 4.38, "HISS": 3.97, "r²SCAN": 3.38}, "its_width_at_0_K_eV": {"HSE06": 0.5, "r²SCAN": 0.5}, "absorbed_light_that_frees_the_carrier_eV": {"DD-r²SCAN": 10.01}, "no_cross_section": "The curves give none."}, "hole_capture": {"reaction": "C_Si–C_Si(0) + h⁺ → C_Si–C_Si(+1)", "centre": "neutral", "energy_released_eV": {"HSE06": 2.41, "DD-r²SCAN": 4.34, "HISS": 3.06, "r²SCAN": 1.64}, "barrier_rests_on_an_extended_curve_in": "HSE06, DD-r²SCAN, HISS and r²SCAN", "barrier_on_the_curves_eV": {"DD-r²SCAN": 0.06, "HISS": 0.09}, "Marcus's_barrier_eV": {"HSE06": 0.0, "HISS": 0.01, "r²SCAN": 0.04}, "emitted_light_eV": {"DD-r²SCAN": 0.57}, "absorbed_light_that_frees_the_carrier_eV": {"HSE06": 4.18, "DD-r²SCAN": 6.2, "HISS": 5.01, "r²SCAN": 3.23}, "doubts_on_the_cross_section": "A value over 1.0e-14 cm² passes what s-wave scattering allows at 300 K, so it only shows that the capture is very fast.", "direct_multiphonon_cross_section_at_300_K_cm²": {"HSE06": 2.8e-16, "DD-r²SCAN": 4.3e-14, "HISS": 1.6e-14, "r²SCAN": 6e-19}, "its_range_among_the_hybrids_in_decades": 2.2, "in_HSE06": {"coupling_eV_per_u½Å": 0.022, "coupling_taken_at": "C_Si–C_Si(+1)", "Sommerfeld_factor_at_300_K": 1.0, "coefficient_at_300_K_cm³_per_s": 1.6e-09, "cross_section_cm²": {"150 K": 2e-17, "450 K": 1.1e-15}, "its_activation_energy_near_300_K_eV": 0.1}}, "agreement_between_methods": {"the_level_lies": {"in the gap's lower half": "HSE06, DD-r²SCAN, HISS and r²SCAN"}, "the_electron's_capture_is": {"inverted": "HSE06, DD-r²SCAN, HISS and r²SCAN"}, "the_hole's_capture_is": {"not inverted": "HSE06, HISS and r²SCAN", "inverted": "DD-r²SCAN"}, "range_of_λ_among_the_hybrids_as_percent_of_its_mean": 10}, "atoms_in_HSE06": {"orbital_that_takes_the_carrier": "By Löwdin's projections at x = 0.5 and one k-point, which can make like atoms differ, it has 83% on O4 (mostly p) and 8% on O7 (mostly p), and 0% on the half of the atoms that is furthest from the defect.", "bonds_and_near_distances_that_change_most_Å_from_+1_to_0": ["O4–C1 2.782 → 1.437", "O3–C1 1.281 → 1.403", "O1–C1 1.267 → 1.377", "O2–C1 1.271 → 1.363", "O2–Si1 1.707 → 1.633", "O4–C2 1.363 → 1.436"], "columns": "atom | place at x = 0, in Å from the defect's middle | move to x = 1, in Å | moments at x = 0 and 1, in μB | Bader charges likewise", "nearest_atoms": ["C1 | 1.57 0.14 -1.20 | -0.70 -0.23 0.58 | 0.00 0.00 | 2.51 2.27", "C2 | -1.57 -0.14 1.20 | 0.30 -0.07 -0.25 | 0.03 0.00 | 2.32 2.27", "O1 | 2.41 0.21 -0.25 | -0.30 -0.05 0.17 | 0.00 0.00 | -1.42 -1.43", "O2 | 0.90 1.19 -1.44 | -0.47 -0.11 0.28 | 0.00 0.00 | -1.40 -1.44", "O3 | 1.38 -0.91 -1.91 | -0.42 -0.17 0.30 | 0.00 0.00 | -1.41 -1.40", "O4 | -0.27 -0.30 0.84 | 0.29 -0.26 -0.40 | 0.81 0.00 | -0.66 -1.05", "O5 | -2.08 -1.35 1.59 | 0.39 -0.04 -0.04 | 0.01 0.00 | -1.43 -1.42", "O6 | -2.30 0.35 0.14 | 0.17 -0.18 -0.19 | 0.01 0.00 | -1.41 -1.42", "O7 | -1.50 0.79 2.23 | 0.27 0.00 -0.32 | 0.12 0.00 | -1.34 -1.43", "Si1 | -0.21 1.89 -2.53 | -0.07 -0.05 0.12 | 0.00 0.00 | 3.35 3.35"]}, "curves_in_HSE06": {"columns": "x | Q in u½Å | the cell's energy in eV above its own minimum, of C_Si–C_Si(+1) | of C_Si–C_Si(0). Brackets mark a point that the curve leaves out, as one charge's electrons are changing their state there or before it, and a dash one that wasn't obtained.", "points": ["-0.72 | -6.06 | 2.601 | 4.957", "-0.54 | -4.47 | 1.404 | 3.552", "-0.35 | -2.96 | 0.605 | 2.544", "-0.18 | -1.47 | 0.147 | 1.858", "0.00 | 0.00 | 0.000 | 1.438", "0.12 | 1.05 | 0.072 | 1.263", "0.25 | 2.09 | 0.279 | 1.148", "0.38 | 3.14 | 0.606 | 1.049", "0.50 | 4.18 | 1.028 | 0.925", "0.62 | 5.23 | 1.509 | 0.739", "0.75 | 6.27 | 1.988 | 0.478", "0.88 | 7.32 | (2.354) | 0.177", "1.00 | 8.36 | (2.509) | 0.000", "1.12 | 9.40 | (2.967) | 0.390", "1.15 | 9.61 | – | 0.613", "1.21 | 10.11 | – | 1.449", "1.26 | 10.54 | – | 2.668"]}, "host_crystal": {"primitive_cell_Å": ["4.9192 0.0000 0.0000", "-2.4596 4.2602 0.0000", "0.0000 0.0000 5.4160"], "supercell_matrix": [[-2, 1, 0], [-2, -3, 0], [2, 1, 2]], "nearest_image_Å": 13, "means_over_directions_in_r²SCAN": {"optical_permittivity": 2.4, "static_permittivity": 4.5, "mean_longitudinal_optical_phonon_meV": 124}, "masses_of_one_band_and_valley_in_HSE06": {"electron": {"density_of_states": 0.49, "harmonic_mean": 0.49}, "hole": {"density_of_states": 4.2, "harmonic_mean": 3.0}}}, "notes_on_the_results": {"notes_with_values_in_HSE06_unless_they_name_another_method": ["This C_Si–C_Si(+1) lies 0.11 eV above the lowest that was found at that charge, and so is metastable. The level between the two charges' lowest states is at 2.52 eV from the valence band's edge.", "In the search for starts this pair at 0 lay above its separated parts at every Fermi level, so there it isn't bound, and would last only while they can't move.", "In HSE06, DD-r²SCAN, HISS and r²SCAN the level stops moving along the line before it reaches the conduction band. An excited state, which an extended curve may follow, or other motions could still take it there, so this doesn't show that electrons are captured slowly.", "In HSE06 and HISS the carrier changes its orbital on the defect between the minima. The curves keep to one orbital, so barriers beyond that change are less sure.", "In HSE06, DD-r²SCAN, HISS and r²SCAN an atom moves by over 0.6 Å, so one straight vibration describes the change only roughly.", "In DD-r²SCAN the curves leave out one or more points at or between the minima, from where the energy or slope breaks from their trend, so barriers beyond that are less sure.", "A level that involves a strongly relaxed state can depend on the cell. "]}, "run_times": ["HSE06 relaxation and search for lower electronic states in our DFT code, 4 runs (144 atoms): 18 to 39 s each on one H100.", "HSE06 in our DFT code: both charges' relaxations, the points of both curves, and the searches for lower electronic states (144 atoms): 156 s on one H100.", "HSE06 relaxation of the perfect supercell, and band edges in the primitive cell, in our DFT code (144 atoms): 15 s on one H200.", "HSE06 electron–phonon couplings with the band edges in our DFT code (144 atoms): 118 s on one H100.", "DD-r²SCAN in our DFT code: both charges' relaxations, the points of both curves, and the searches for lower electronic states (144 atoms): 245 s on one H100.", "DD-r²SCAN relaxation of the perfect supercell, and band edges in the primitive cell, in our DFT code (144 atoms): 14 s on one H200.", "HISS in our DFT code: both charges' relaxations, the points of both curves, and the searches for lower electronic states (144 atoms): 239 s on one H100.", "HISS relaxation of the perfect supercell, and band edges in the primitive cell, in our DFT code (144 atoms): 24 s on one H200.", "r²SCAN in our DFT code: both charges' relaxations, the points of both curves, and the searches for lower electronic states (144 atoms): 724 s on 32 vCPUs (AMD EPYC 9755).", "r²SCAN relaxation of the perfect supercell, and band edges in the primitive cell, in our DFT code (144 atoms): 10 s on 32 vCPUs (AMD EPYC)."]}